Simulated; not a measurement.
{"formula": "ZnSnF6", "space_group": "P-31c", "property": "electric field gradients and quadrupole couplings", "method": {"name": "r²SCAN", "program": "dft", "known_error": "In our tests on 74 crystals, 83 quadrupole couplings of various elements lay typically 10% from the measured ones, and within 25% four times in five, though small ones can be far off."}, "notes": ["The gradients are for atoms at rest. Vzz is the tensor's principal value of largest size. A coupling is the size of eQVzz/h, for the isotope's tabulated quadrupole moment Q (Stone, IAEA, INDC(NDS)-0833, 2021).", "Spin–orbit coupling is left out, which can move the gradients at and beside Sn. In our tests it moved some heavy elements' by next to nothing, and Bi's in Bi₂Se₃ by over half.", "The remaining notes are on the crystal's structure and ground state.", "The gap of a halide in r²SCAN is typically 25 to 35% too narrow, by our tests."], "caution": "The crystal's structure or ground state is in some doubt; see the notes after the results.", "values": {"sites": {"Zn": {"Vzz_1e21_V_per_m2": -1.28, "asymmetry": 0.0, "Vzz_axis": "along c", "isotope": "67Zn", "quadrupole_coupling_size_MHz": 3.76, "highest_NQR_line_MHz": 1.13}, "Sn": {"Vzz_1e21_V_per_m2": -1.54, "asymmetry": 0.0}, "F": {"Vzz_1e21_V_per_m2": 13.8, "asymmetry": 0.22}}}, "structure": {"cell": {"a": 5.024, "c": 9.459}, "sites": [["Zn", "2c", "1/3", "2/3", 0.25], ["Sn", "2b", 0, 0, 0], ["F", "12i", 0.0251, 0.3311, 0.1221]], "relaxed_in": "r²SCAN", "starting_structure": "a calculated one from the Alexandria database"}, "ground_state": {"method": "r²SCAN", "program": "dft", "energy_above_hull_meV_per_atom": 7, "magnetic_order": "none"}, "notes_on_the_results": {"notes": ["The remaining notes are on the crystal's structure and ground state.", "The crystal lies 7 meV per atom above another structure of this formula, one from the Materials Project in space group R-3."]}, "run_times": {"this_property": ["r²SCAN single point with electric field gradients (16 atoms, 256 k-points): 12 s on 4 vCPUs (AMD EPYC)."]}}